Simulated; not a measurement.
{"formula": "In2Te3", "space_group": "I4_1md", "property": "phonon spectrum", "method": {"name": "harmonic phonons by finite displacements in r²SCAN+rVV10", "program": "The DFT code for the forces and phonopy 4.13 for the interpolation, with our own scripts for the force constants and sums", "known_error": "In our tests of r²SCAN on insulators without moments, the highest optical frequency at Γ, without any longitudinal shift, was typically 1.3% from the measured one (91 crystals) and the entropy at 298 K 1.2% (62), with nine in ten within about 6 and 4%, but one soft polar mode was 30% too low."}, "notes": ["The force constants are from frozen waves at 4 distinct wavevectors, on a superlattice that is at least 16 Å across.", "The LO–TO splitting is from Born charges and ε∞ found by perturbation theory with r²SCAN.", "The optical frequencies at Γ are without the shift of the longitudinal modes.", "The sums over the modes are given whether or not the crystal survives to each temperature, and leave out anharmonicity and thermal expansion.", "An instability between the calculated wavevectors could be missed, as could a weak one to a uniform strain.", "The Debye temperature is that of a Debye spectrum with the same mean frequency, and can lie far from the usual one, which rests on the sound waves.", "The dispersion's lines are in the reciprocal axes of the conventional cell, and run from Γ up to the wave that doubles the primitive cell. A point with * is interpolated, which is least sure for the lowest branches, and can make a real mode imaginary. At ζ = 0 the longitudinal modes have their shift for that direction.", "Wavevectors q are in the reciprocal axes of the conventional cell.", "The values leave out spin–orbit coupling.", "The remaining notes are on the crystal's structure and ground state.", "The gap in r²SCAN+rVV10 is typically 20 to 30% too narrow, by our tests.", "With spin–orbit coupling a gap in r²SCAN+rVV10 is usually too narrow, so it needn't be nearer the real one than the gap without."], "caution": "Some of these results are doubtful; see the notes after them.", "values": {"has_imaginary_modes": null, "highest_frequency_cm-1": 209, "optical_frequencies_at_gamma_cm-1": [26, 28, 28, 35, 35, 47, 49, 49, 52, 74, 101, 121, 124, 124, 127, 132, 136, 142, 142, 154, 162, 162, 168, 188, 188, 198, 205], "highest_longitudinal_frequency_at_gamma_cm-1": 209, "frequencies_at_zone_boundary_cm-1": {"q = (1/2, 0, 1/2)": [9, 19, 20, 28, 32, 34, 41, 49, 49, 50, 57, 65, 76, 89, 115, 121, 123, 128, 132, 134, 144, 146, 160, 161, 167, 169, 187, 193, 197, 204], "q = (0, 0, 1)": [13, 13, 28, 28, 37, 37, 39, 39, 46, 46, 61, 61, 95, 95, 119, 119, 123, 123, 129, 129, 146, 146, 158, 158, 172, 172, 186, 186, 198, 198], "q = (1/2, 1/2, 0)": [13, 13, 26, 26, 39, 39, 47, 47, 54, 54, 65, 65, 73, 73, 115, 115, 127, 127, 133, 133, 146, 146, 162, 162, 167, 167, 193, 193, 198, 198]}, "dispersion_cm-1": {"(ζ, 0, 0)": {"ζ = 0": [0, 0, 0, 26, 28, 29, 35, 35, 47, 49, 49, 52, 74, 101, 121, 124, 126, 127, 132, 136, 142, 153, 154, 163, 164, 168, 188, 195, 198, 205], "ζ = 1/2*": [15, 16, 23, 27, 34, 36, 41, 48, 48, 50, 55, 65, 74, 89, 115, 121, 124, 129, 131, 134, 144, 149, 159, 161, 166, 169, 187, 195, 198, 201], "ζ = 1": [13, 13, 28, 28, 37, 37, 39, 39, 46, 46, 61, 61, 95, 95, 119, 119, 123, 123, 129, 129, 146, 146, 158, 158, 172, 172, 186, 186, 198, 198]}, "(ζ, ζ, 0)": {"ζ = 0": [0, 0, 0, 26, 28, 29, 35, 35, 47, 49, 49, 52, 74, 101, 121, 124, 126, 127, 132, 136, 142, 153, 154, 163, 164, 168, 188, 195, 198, 205], "ζ = 1/4*": [8, 20, 20, 27, 35, 35, 37, 45, 46, 52, 54, 57, 71, 92, 116, 120, 126, 130, 131, 136, 143, 150, 158, 164, 165, 166, 191, 193, 197, 203], "ζ = 1/2": [13, 13, 26, 26, 39, 39, 47, 47, 54, 54, 65, 65, 73, 73, 115, 115, 127, 127, 133, 133, 146, 146, 162, 162, 167, 167, 193, 193, 198, 198]}, "(0, 0, ζ)": {"ζ = 0": [0, 0, 0, 26, 28, 28, 35, 35, 47, 49, 49, 52, 77, 101, 122, 124, 124, 127, 132, 136, 142, 142, 163, 163, 167, 168, 188, 188, 198, 209], "ζ = 1/2*": [13, 13, 26, 27, 27, 34, 36, 36, 44, 51, 55, 55, 84, 100, 121, 122, 122, 128, 131, 131, 143, 143, 161, 161, 169, 170, 187, 187, 197, 205], "ζ = 1": [13, 13, 28, 28, 37, 37, 39, 39, 46, 46, 61, 61, 95, 95, 119, 119, 123, 123, 129, 129, 146, 146, 158, 158, 172, 172, 186, 186, 198, 198]}}, "density_of_states": {"bin_width_cm-1": 20, "percent_of_modes": [5, 15, 17, 6, 4, 5, 15, 8, 12, 11, 3]}, "mean_frequency_cm-1": 103, "mean_frequency_by_element_cm-1": {"In": 116, "Te": 95}, "debye_temperature_of_the_mean_frequency_K": 198, "widest_gap_cm-1": 14, "branch_groups": [{"branches": 14, "range_cm-1": [0, 101], "kinetic_energy_percent": {"Te": 63, "In": 37}}, {"branches": 12, "range_cm-1": [114, 172], "kinetic_energy_percent": {"Te": 65, "In": 35}}, {"branches": 4, "range_cm-1": [186, 209], "kinetic_energy_percent": {"In": 64, "Te": 36}}], "zero_point_energy_meV_per_atom": 19.2, "vibrational_free_energy_meV_per_atom": {"50 K": 16, "100 K": 7, "200 K": -26, "298 K": -71, "600 K": -254, "1000 K": -556}, "vibrational_entropy_J_per_K_mol_atoms": {"50 K": 12.2, "100 K": 23.9, "200 K": 39.2, "298 K": 48.8, "600 K": 65.9, "1000 K": 78.6}, "isochoric_heat_capacity_J_per_K_mol_atoms": {"50 K": 13.4, "100 K": 20.1, "200 K": 23.5, "298 K": 24.3, "600 K": 24.8, "1000 K": 24.9}, "isochoric_specific_heat_at_298_K_J_per_g_K": 0.198, "mean_on_site_force_constant_N_per_m": {"In": 117, "Te": 93}, "rms_displacement_along_one_axis_at_298_K_Å": null, "rms_displacement_along_one_axis_at_0_K_Å": null, "rms_displacement_by_axis_at_298_K_Å": null}, "measured": ["Measured on In2Te3 (F-43m): Debye temperature 159 K (from elastic constants, from sound velocity).", "Measured on In2Te3 (orthorhombic ordered metal-deficient zinc blende, Imm2): heat capacity 124.7 J/(mol K) (powder, 298.15 K, Tian-Calvet and relaxation calorimetry).", "Measured on In2Te3 (F-43m): standard entropy 238.6 J/(mol K), or 47.72 J/(K·mol of atoms) (298 K).", "Measured on In2Te3 (F-43m): standard entropy 234.3 J/(mol K) (298.15 K).", "Measured on In2Te3 (F-43m): standard entropy 234.3 J/(mol K), or 46.86 J/(K·mol of atoms) (298.15 K)."], "structure": {"cell": {"a": 8.071, "c": 12.424}, "sites": [["In", "8b", 0, 0.2342, 0], ["Te", "4a", 0, 0, 0.6119], ["Te", "8b", 0, 0.2385, 0.2251]], "relaxed_in": "r²SCAN+rVV10", "starting_structure": "a calculated one from the Alexandria database"}, "ground_state": {"method": "r²SCAN+rVV10", "program": "dft", "energy_above_hull_meV_per_atom": 39, "magnetic_order": "none"}, "notes_on_the_results": {"notes": ["The zone's boundary is listed only where a wave doubles the cell. The softest mode there has 71% of its kinetic energy on Te and 29% on In, and moves the atoms mostly perpendicular to c. Te moves furthest.", "A mode at Γ or on the zone's boundary is too soft, beside the calculation's noise, to be sure of its frequency or that it's real, so the displacements are unsettled and may be far off, and the sums at 50 to 200 K are less sure than the rest.", "The remaining notes are on the crystal's structure and ground state.", "The crystal lies 39 meV per atom above another structure of this formula, one from our own calculations in space group Cc."]}, "run_times": {"this_property": ["r²SCAN+rVV10 single point (10 atoms, 4×4×4 k-mesh): 18 s on 4 vCPUs (AMD EPYC).", "r²SCAN+rVV10 single point, 41 runs: from 9 s (10 atoms, 4×4×4 k-mesh) to 32 s (20 atoms, 32 k-points) on 16 vCPUs (AMD EPYC), summing to 15 min.", "r²SCAN DFPT permittivity and Born charges with their ground state (10 atoms, 75 k-points, further k-points of its own for the field's response): 66 s on 16 vCPUs (AMD EPYC).", "phonopy, phonon spectrum and thermal properties from given force constants (10 atoms): 2 s on 4 vCPUs (Intel Xeon).", "phonopy, phonon density of states from given force constants (10 atoms): 2 s on 4 vCPUs (AMD EPYC).", "phonopy, phonon dispersion from given force constants (10 atoms): 1 s on 4 vCPUs (Intel Xeon).", "Together these used 4.4 vCPU-hours."]}}